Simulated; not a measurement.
{"fragment": "Ru(CH3C(CH)C(CH2)CH3)", "formula": "RuC6H9", "face": "Ru(10-11)", "about": "Part of a network of reactions for the thermal atomic layer deposition of Ru on itself. The slab was cut from the crystal at rev-vdW-DF2's lattice (a = 2.711, c = 4.276 Å), and is 6.5 Å thick, with its lowest 50% of atoms held. In rev-vdW-DF2 its surface energy is 10% above that of the lowest face that was tried, (0001). In rev-vdW-DF2's tests of this slab with Cl, CO and an adatom, a finer k-mesh than the energies' moved an energy of adsorption by up to 0.02 eV (1.0%), a wider cell (where the site was the same) by 0.008 eV (0.4%), and more held layers by 0.09 eV (4.8%), where the percentages are of those energies' mean size.", "method": "Plane-wave PAW DFT. rev-vdW-DF2 made the structures and vibrations, from starts that learned potentials proposed, and r²SCAN+rVV10, optB88-vdW and RPBE are single points on those structures. optB88-vdW is close kin to rev-vdW-DF2, so their agreement shows little, and RPBE has no dispersion, so it binds large fragments too weakly. A star marks what is adsorbed. Each fragment is alone in its cell on a clean face, where a film that grows is crowded and rough. Energies are electronic, with no zero-point energy unless they say so. The slab is Ru56, with its lowest 28 atoms held, in a cell of 0.93 nm² by 25 Å, with a dipole correction. Its k-mesh is 2×2 shifted for structures and 3×3 for energies, which are extrapolated from a Gaussian smearing of 0.2 eV. Each energy had a search for lower electronic states. rev-vdW-DF2's also tested for a magnet, and the other methods have spin only where it found one. Free molecules and solids were relaxed in rev-vdW-DF2 too, in cells and meshes of their own, and each method has one cutoff for them and the slab. Atoms count as bonded within 1.22 times the sum of their covalent radii plus 0.1 Å, and hollows of different stacking aren't told apart. Wavenumbers are with the slab held still, so by the reduced mass the stretch of a bond to one of its atoms is too low, by up to about half where that atom is much the lighter.", "search": "The learned potential PET-MAD relaxed 112 starts, which were made by docking it at random sites. It then tried 96 changes to the lowest. Another learned potential relaxed 144 more starts. DFT relaxed 5 of the proposed structures.", "known_errors": ["Against 9 binding energies of H, O and small molecules on Ru, Rh and Ir, derived from measurements, the mean absolute error was 0.33 eV (29% of the mean size) in rev-vdW-DF2, 0.49 (43%) in r²SCAN+rVV10, 0.33 (29%) in optB88-vdW and 0.29 (25%) in RPBE. In rev-vdW-DF2, all of them were too strong. RPBE's error is mostly that of NH₃ and two alkanes, which it binds too weakly or not at all. In rev-vdW-DF2, 7 differences between them of over 0.2 eV (0.61 on average) were 25% off, and 100% had the right sign. So rev-vdW-DF2 missed our pass mark (0.2 eV and 25%, with differences under 50% off and 85% right in sign). Trends between faces are barely tested. No measured case had a halogen, a precursor or a large ligand, or was on Mo or a compound.", "In all 26 whole reactions that were checked against tabulated enthalpies (of metal halides, carbonyls and RuO₄), all four methods put the way from the gaseous precursor to the film too far uphill, by a mean 1.6 to 1.9 eV a molecule (47% to 57% of the mean size). Their spread doesn't show this error, and how it's shared among the steps is unknown.", "A random 75 early fragments were searched again, about three times as hard and from another seed. In rev-vdW-DF2 that found a state over 0.1 eV lower (3% of a mean formation energy) in 6 of them, by at most 0.8 eV. The larger ones among them had had about 50 to 65 starts on PET-MAD, where later ones have 112."], "first_starts_that_became_something_else_on_PET-MAD": {"Ru* + CH3C(CH)C(CH2)CH3*": 3, "Ru(CH3C(CH)C(CH)CH3)* + H*": 3, "Ru(CH3C(C)C(CH2)CH3)* + H*": 2, "RuH(CH3C(CH)CCH3)(CH)*": 1, "others": 2}, "formation_energy_eV": {"reaction": "Ru(solid) + 6 CH4(g) → Ru(CH3C(CH)C(CH2)CH3)* + 7.5 H2(g)", "rev-vdW-DF2": 4.4, "r²SCAN+rVV10": 4.79, "optB88-vdW": 4.44, "RPBE": 6.55, "range": "2.15 eV, 43% of their mean size (0.39 eV without RPBE)", "signs": "agree"}, "in_rev-vdW-DF2": {"bonded": "Ru to 4 Ru; C to 3 Ru; H to 1 Ru; C to 1 Ru", "bonds_to_the_slab_Å": {"Ru1–Ru(s)": [2.41, 2.5, 2.56, 2.59], "C2–Ru(s)": [2.06, 2.14, 2.15], "H3–Ru(s)": [1.88], "C4–Ru(s)": [2.27]}, "own_bonds_Å": {"C2–H3": 1.19, "C2–C4": 1.43, "C4–C5": 1.52, "Ru1–C9": 2.28, "C4–C9": 1.49, "Ru1–C10": 2.1, "C9–C10": 1.43, "C9–C13": 1.51}, "bader_charge_e": -0.42, "bader_charges_e": {"Ru1": 0.17, "C2": -0.43, "C4": -0.06, "C5": 0.02, "C9": -0.07, "C10": -0.19, "C13": 0.02}, "work_function_eV": {"clean": 5.2, "with_it": 4.24}, "d_band_centre_of_the_bonded_atoms_when_clean_eV": -1.38, "largest_move_of_a_slab_atom_Å": 0.15, "wavenumbers_cm-1": "72 97 113 152 160 171 186 196 207 237 259 290 381 419 448 516 533 558 651 665 739 844 901 941 954 987 997 1069 1206 1252 1286 1320 1339 1345 1392 1398 1414 1419 1433 2134 2845 2896 2929 2977 2984 3007 3017 3060", "poses_and_their_eV_above_it_on_the_structures_mesh": [["Ru to 4 Ru; C to 3 Ru; H to 1 Ru; C to 1 Ru", 0.0], ["Ru to 4 Ru; C to 1 Ru (×2); C to 2 Ru; H to 1 Ru", 0.16], ["Ru to 4 Ru; C to 1 Ru (×4)", 0.19], ["Ru to 4 Ru; C to 3 Ru; H to 1 Ru", 0.25], ["Ru to 4 Ru; C to 2 Ru; C to 1 Ru", 0.31]], "structure_Å": "Ru1 0.00 0.00 1.52; C2 2.71 1.48 1.41; H3 3.21 2.47 1.82; C4 2.99 0.36 2.26; C5 4.21 0.39 3.17; H6 4.67 -0.61 3.25; H7 3.91 0.70 4.19; H8 4.97 1.08 2.78; C9 1.86 -0.48 2.76; C10 0.77 0.14 3.46; H11 0.80 1.22 3.65; H12 0.22 -0.45 4.21; C13 2.16 -1.92 3.10; H14 2.82 -2.39 2.34; H15 2.69 -1.97 4.07; H16 1.25 -2.52 3.17; Ru(s) 1.35 1.45 -0.14; Ru(s) 1.30 -1.32 -0.24; Ru(s) -1.34 -1.37 0.06; Ru(s) -1.31 1.53 0.04; Ru(s) 3.58 2.86 0.02; Ru(s) 3.58 0.03 0.10"}, "run_times": ["a search for a fragment's poses with the learned potential PET-MAD (72 atoms): 1,182 s on 16 vCPUs (Intel Xeon).", "relaxations with a learned potential, and not DFT (72 atoms): 32 s on one shared H100.", "rev-vdW-DF2 relaxation of a slab, 6 runs (56 to 72 atoms): 27 to 494 s each on 16 vCPUs (AMD EPYC, Intel Xeon).", "rev-vdW-DF2 single point on a slab, with a search for lower electronic states, 3 runs (56 to 72 atoms): 19 to 630 s each on 16 vCPUs (AMD EPYC, Intel Xeon).", "r²SCAN+rVV10 single point on a slab, with a search for lower electronic states, 2 runs (56 to 72 atoms): 107 to 150 s each on 16 vCPUs (AMD EPYC).", "optB88-vdW single point on a slab, with a search for lower electronic states, 2 runs (56 to 72 atoms): 68 to 77 s each on 16 vCPUs (Intel Xeon).", "RPBE single point on a slab, with a search for lower electronic states, 2 runs (56 to 72 atoms): 29 to 60 s each on 16 vCPUs (AMD EPYC, Intel Xeon).", "rev-vdW-DF2 force constants of an adsorbate by finite differences in the DFT code, 3 runs (72 atoms): 377 to 1,181 s each on 16 vCPUs (AMD EPYC, Intel Xeon)."]}